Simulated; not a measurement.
{"formula": "SrSb2F12", "space_group": "P-1", "property": "Seebeck coefficient against doping and temperature", "of": {"carriers": "electrons"}, "method": {"name": "Boltzmann equation at a constant relaxation time, on HSE06's bands with spin–orbit coupling, as our own script fitted them to its levels and r²SCAN's", "program": "The DFT code and BoltzTraP2 26.3.1", "known_error": "In our only tests with gaps over 1 eV in r²SCAN, on three oxides and TiCoSb, whose gaps reach 2.2 eV, it fell short of all 14 measured coefficients, typically by a third. Our checks add no k-points between the lines that a note describes, so a value can occasionally be off by several times what they show, above all where many bands cross near an edge, as in a supercell."}, "notes": ["Each mass is that of one parabolic band with as many electrons and the same conductivity or Seebeck coefficient.", "The values without an axis are for grains of all orientations side by side. In so low a symmetry the axes are the conductivity's principal ones, which are found anew at each doping and temperature.", "While one sign of carrier conducts, the coefficient depends on how the relaxation time changes with energy, and not on its length. The second set of values has scattering in proportion to the density of states, which in doped crystals missed measurements by more, nearly always falling short, and sometimes had the wrong sign.", "The highest power factor is sought among the dopings of 10¹⁷ to 10²¹ per cm³ that give the coefficient the carriers' own sign, and leave the Fermi level within 0.5 eV of the gap.", "Doping only moves the Fermi level in the static crystal's bands, which is crude at 10²¹ per cm³. Phonon drag and polarons are left out, and whether the crystal can be so doped or so heated isn't calculated.", "The remaining notes are on the crystal's structure and ground state.", "The gap of a halide in r²SCAN+rVV10 is typically 25 to 35% too narrow, by our tests."], "caution": "The crystal's structure or ground state is in some doubt; see the notes after the results.", "structure": {"cell": {"a": 4.785, "b": 4.815, "c": 8.762, "alpha": 100.92, "beta": 91.37, "gamma": 97.77}, "sites": [["Sr", "1a", 0, 0, 0], ["Sb", "2i", 0.4113, 0.3062, 0.7246], ["F", "2i", 0.1704, 0.9541, 0.717], ["F", "2i", 0.1295, 0.4531, 0.8615], ["F", "2i", 0.2404, 0.4049, 0.555], ["F", "2i", 0.3559, 0.3358, 0.2115], ["F", "2i", 0.3041, 0.8594, 0.3832], ["F", "2i", 0.4425, 0.7946, 0.0872]], "relaxed_in": "r²SCAN+rVV10", "starting_structure": "a guess, made by putting other elements into another crystal's structure, and relaxing or resizing it with learned potentials"}, "values": {"net_doping_per_cm3": [1e+18, 1e+19, 1e+20, 1e+21], "seebeck_coefficient_microvolt_per_K": {"300 K": [-453, -259, -97, -24], "600 K": [-544, -347, -164, -45], "900 K": [-598, -400, -210, -65]}, "seebeck_coefficient_with_scattering_by_density_of_states_microvolt_per_K": {"300 K": [-407, -215, -64, -9], "600 K": [-494, -298, -120, -14], "900 K": [-544, -347, -160, -22]}, "seebeck_coefficient_by_axis_microvolt_per_K": {"best conducting": {"300 K": [-453, -259, -97, -27], "600 K": [-545, -348, -165, -46], "900 K": [-599, -401, -212, -65]}, "second": {"300 K": [-453, -259, -97, -23], "600 K": [-544, -347, -164, -45], "900 K": [-597, -400, -210, -65]}, "third": {"300 K": [-453, -259, -96, -23], "600 K": [-544, -347, -164, -45], "900 K": [-598, -400, -210, -65]}}, "conductivity_over_relaxation_time_1e18_per_ohm_m_s": {"300 K": [0.037, 0.37, 3.6, 28], "600 K": [0.036, 0.36, 3.4, 27], "900 K": [0.034, 0.34, 3.3, 26]}, "conductivity_over_relaxation_time_by_axis_1e18_per_ohm_m_s": {"best conducting": {"300 K": [0.038, 0.38, 3.6, 30], "600 K": [0.036, 0.36, 3.5, 29], "900 K": [0.035, 0.35, 3.4, 27]}, "second": {"300 K": [0.038, 0.38, 3.6, 28], "600 K": [0.036, 0.36, 3.5, 27], "900 K": [0.034, 0.34, 3.3, 26]}, "third": {"300 K": [0.037, 0.36, 3.5, 27], "600 K": [0.035, 0.35, 3.4, 26], "900 K": [0.033, 0.33, 3.2, 25]}}, "fermi_level_above_the_conduction_band_bottom_eV": {"300 K": [-0.07, -0.01, 0.1, 0.43], "600 K": [-0.2, -0.08, 0.07, 0.42], "900 K": [-0.35, -0.17, 0.04, 0.4]}, "conductivity_mass_in_electron_masses": {"300 K": [0.75, 0.76, 0.79, 1.0], "600 K": [0.79, 0.79, 0.82, 1.0], "900 K": [0.83, 0.83, 0.86, 1.1]}, "seebeck_mass_in_electron_masses": {"300 K": [0.73, 0.73, 0.74, 0.82], "600 K": [0.74, 0.74, 0.75, 0.76], "900 K": [0.75, 0.75, 0.76, 0.74]}, "highest_power_factor_over_relaxation_time_1e10_W_per_m_K2_s": {"300 K": 3.5, "600 K": 9.5, "900 K": 16}, "doping_at_that_power_factor_per_cm3": {"300 K": 6e+19, "600 K": 1e+20, "900 K": 2e+20}, "seebeck_coefficient_at_that_power_factor_microvolt_per_K": {"300 K": -130, "600 K": -138, "900 K": -146}, "gap_of_these_bands_eV": 7.24}, "ground_state": {"method": "r²SCAN+rVV10", "program": "dft", "energy_above_hull_meV_per_atom": 0, "magnetic_order": "none"}, "notes_on_the_results": {"notes": ["The bands are r²SCAN's, corrected by a fit to HSE06's own levels at 44 k-points. Near the edges the fit misses a point that is left out of it by about 4 meV, on average.", "The bands have a gap of 7.24 eV, against a gap of 5.77 eV in r²SCAN with spin–orbit coupling.", "Within 0.3 eV of their bottom, the conduction bands have minima at Γ (one valley).", "The sums count the calculated bands' states within 1.2 eV of the band edges, with BoltzTraP2's limit on the Fermi function's argument (fd._FD_XMAX) set to 60. For the second set, our script finds the mean squared velocity at each energy in bins of 0.005 meV, on up to eight randomly shifted k-meshes.", "BoltzTraP2 interpolated the bands from 638 k-points that symmetry leaves distinct, and misses further points near the edges by about 1 meV. The crystal's lattice planes lie up to 8.6 Å apart, so each k-point near a band edge was put on a line of 12 across the zone, at right angles to those planes. As a check, the sums were repeated with lines of half as many, and with a Fourier series that is smoother from one line to the next, each time with other random shifts. That changes the given tables of Seebeck coefficients and conductivities by 2% or less, with a coefficient's size taken as at least 86 μV/K and at most 500.", "The remaining notes are on the crystal's structure and ground state.", "The crystal's relaxation moved far from the starting structure."]}, "run_times": {"this_property": ["r²SCAN single point (15 atoms, 48 k-points): 12 s on 4 vCPUs (AMD EPYC).", "r²SCAN single point (15 atoms, 216 k-points): 10 s on 16 vCPUs (AMD EPYC).", "r²SCAN single point with band energies (15 atoms, 48 k-points, bands at 175 k-points): 14 s on 16 vCPUs (AMD EPYC).", "r²SCAN single point with band energies (15 atoms, 48 k-points, bands at 15 k-points): 13 s on 4 vCPUs (AMD EPYC).", "r²SCAN+SOC single point with band energies, 3 runs (15 atoms, 48 k-points): from 16 s (bands at 14 k-points) to 41 s (bands at 90 k-points) on 16 vCPUs (AMD EPYC), summing to 92 s.", "Gaussian-process model of a hybrid's correction to the bands, 3 runs: 2 to 3 s each on 4 vCPUs, summing to 7 s.", "HSE06+SOC single point with band energies, 2 runs (15 atoms, 24 k-points, light settings): 77 s (bands at 12 k-points) and 93 s (bands at 18 k-points) on 16 vCPUs (AMD EPYC).", "r²SCAN+SOC single point with band energies, 4 runs (15 atoms, 48 k-points): from 51 s (bands at 119 k-points) to 1.7 min (bands at 118 k-points) on 16 vCPUs (Intel Xeon), summing to 4.3 min.", "BoltzTraP2, band interpolation and Boltzmann transport, 3 runs (15 atoms, 19 bands): from 47 s (320 irreducible k-points) to 55 s (638 irreducible k-points) on 4 vCPUs (AMD EPYC), summing to 2.6 min.", "BoltzTraP2, band interpolation and search for valleys (15 atoms, 19 bands, 171 irreducible k-points): 4 s on 4 vCPUs (AMD EPYC).", "Together these used 2.6 vCPU-hours."]}}